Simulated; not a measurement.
{"material": "PbSnO₃/PbZrO₃ on PbSnO₃(001)", "family": "junctions of perovskite oxides", "design": {"substrate": "PbSnO3", "face": "001", "first": "PbSnO3", "second": "PbZrO3"}, "junction": "PbSnO₃/PbZrO₃ on PbSnO₃(001)", "structure": "perovskite", "substrate": "PbSnO₃", "face": "(001)", "method": {"program": "dft", "version": "0.2.0 for most permittivities and relaxations of superlattices", "settings": "PAW at 520 eV. Each layer is relaxed in r²SCAN as a strained bulk crystal. Its band edges are those of a dielectric-dependent hybrid, which is PBE0 with its share of exact exchange set once to the inverse of the layer's electronic permittivity in r²SCAN. r²SCAN adds the shifts from a finer k-mesh and from spin–orbit coupling. The potentials at the atoms of an r²SCAN superlattice line up the two layers, whose middles are held while the interfaces relax, and the barriers are the mean of its two interfaces'."}, "check_against_measurements": {"summary": "The barrier for holes was compared with five measured junctions (Schafranek et al., 2011; Treske et al., 2015; Baniecki et al., 2017; Kim et al., 2019; Hoffmann et al., 2026), which are too few for a verdict. Two of the five are photoemission values that their authors think 0.3 and 0.4 eV too small, and two more junctions were left out since laboratories disagree. Its mean error was 0.58 eV in a value, more than the measured values' mean size of 0.34 eV, and 0.43 eV in a change between two junctions, which beats predicting no change (0.73 eV) only through one of the five. Two barriers calculated as 1.1 eV were measured as 0.16 and 0.30 eV, and one calculated as −0.54 eV as 0.15 eV. HSE06, which hadn't been chosen beforehand, did better on the same five, with 0.37 eV in a value and 0.16 eV in a change. The barrier for electrons did worse than predicting no change, with a mean error of 1.2 eV on six junctions, whose values were derived from valence offsets and gaps, or from tunnelling fits that their authors call underestimates (Kim et al., 2017 and 2019; Cho et al., 2021). Alloys and the gaps are unchecked.", "properties": {"barrier for holes": {"bar": "missed, with too few cases, an error in a change of 0.43 eV, against a bar of 0.35 and 0.73 for predicting no change, and an error in a value of 0.58 eV, against a bar of 0.17", "least_change_taken_as_resolved": "0.75 eV"}}, "failed": {"barrier for electrons": "an error in a change of 0.83 eV, against a bar of 0.13 and 0.27 for predicting no change"}}, "warnings": "An alloy is one small ordered cell, the interfaces are undoped, and the atoms don't vibrate. Whether a layer could be grown, or would relax its strain, separate or take another structure, is untested. Each bulk layer keeps a centre of inversion, so a ferroelectric is calculated unpolarised. The superlattice's free planes can polarise. In five junctions with a titanate, barring their moves in the plane changed the r²SCAN line-up by up to 0.05 eV. Relaxed in the DFT code's r²SCAN, eleven alloys' lattice constants lay from 0.1% below to 0.8% above the interpolated ones, so an alloy's strains can be out by that much. Two B cations in equal amounts are in rock-salt order, whose gap may be far from a random alloy's. The layers share an AO plane at one interface and a BO₂ plane at the other, and the barriers are the mean of the two. Those planes leave no charge even where the cations' valences differ, so any electron gas is left out.", "definitions": "The barrier for electrons is the second layer's conduction edge less the first's, and that for holes is the first's valence edge less the second's. Of the four methods, the last is the result, and the only one that the check against measurements speaks of. The substrate only sets the lattice in the plane. Strain is positive under tension, against a lattice that in an alloy is interpolated linearly between calculated ones.", "barriers_from_the_first_layer_into_the_second_eV": {"r²SCAN": {"electrons": 1.12, "holes": -0.159}, "HSE06": {"electrons": 1.115, "holes": -0.272}, "dielectric-dependent hybrid": {"electrons": 1.106, "holes": -0.285}, "that hybrid with spin–orbit coupling": {"electrons": 0.764, "holes": -0.291}}, "calculated_alignment": "staggered (type II)", "layers": [{"material": "PbSnO₃", "is_an_ordered_model_of_an_alloy": false, "strains_along_the_cell_vectors_in_the_plane_percent": [0.0, 0.0], "principal_strains_in_the_plane_percent": [0.0, 0.0], "strain_along_the_growth_percent": -0.24, "mean_bonds_A": {"Sn–O": 2.066}, "mean_B_O_B_angles_degrees": {"in the plane": 160.4, "across the plane": 159.3}, "electronic_permittivity_r2scan": 5.58, "share_of_exact_exchange": 0.179, "orbitals_of_the_edges_r2scan": {"valence": {"O 2p": 0.794, "Pb 6s": 0.194, "Pb 6p": 0.005}, "conduction": {"O 2s": 0.125, "O 2p": 0.263, "Sn 5s": 0.56, "Pb 6s": 0.045, "Pb 6p": 0.006}}, "gap_eV": {"r²SCAN": 2.191, "HSE06": 2.878, "dielectric-dependent hybrid": 3.022, "that hybrid with spin–orbit coupling": 3.003}, "structure_before_relaxing_A": {"symbols": ["O", "O", "O", "O", "O", "O", "O", "O", "O", "O", "O", "O", "Sn", "Sn", "Sn", "Sn", "Pb", "Pb", "Pb", "Pb"], "cell": [[5.759, 0.0, 0.0], [0.0, 5.759, 0.0], [0.0, 0.0, 8.144]], "positions": [[1.295775, 1.583725, -0.203611], [4.175275, 1.295775, 0.203611], [1.583725, 4.463225, -0.203611], [4.463225, 4.175275, 0.203611], [0.287934, 0.0, 2.036], [2.591566, 2.8795, 2.036], [1.295775, 1.583725, 4.275611], [4.175275, 1.295775, 3.868389], [1.583725, 4.463225, 4.275611], [4.463225, 4.175275, 3.868389], [-0.287934, 0.0, 6.108], [3.167434, 2.8795, 6.108], [0.0, 0.0, 0.0], [2.8795, 2.8795, 0.0], [0.0, 0.0, 4.072], [2.8795, 2.8795, 4.072], [2.8795, 0.0, 2.036], [0.0, 2.8795, 2.036], [2.8795, 0.0, 6.108], [0.0, 2.8795, 6.108]]}, "structure_after_relaxing_A": {"symbols": ["O", "O", "O", "O", "O", "O", "O", "O", "O", "O", "O", "O", "Sn", "Sn", "Sn", "Sn", "Pb", "Pb", "Pb", "Pb"], "cell": [[5.759, 0.0, 0.0], [0.0, 5.759, 0.0], [0.0, 0.0, 8.124748]], "positions": [[1.300225, 1.57681, 7.831419], [4.179725, 1.30269, 0.293329], [1.579275, 4.45631, 7.831419], [4.458775, 4.18219, 0.293329], [0.369822, 0.029134, 2.031187], [2.509678, 2.908634, 2.031187], [1.300225, 1.57681, 4.355703], [4.179725, 1.30269, 3.769045], [1.579275, 4.45631, 4.355703], [4.458775, 4.18219, 3.769045], [5.389178, -0.029134, 6.093561], [3.249322, 2.850366, 6.093561], [0.0, -0.0, 0.0], [2.8795, 2.8795, 0.0], [0.0, -0.0, 4.062374], [2.8795, 2.8795, 4.062374], [2.92934, -0.06949, 2.031187], [-0.04984, 2.81001, 2.031187], [2.82966, 0.06949, 6.093561], [0.04984, 2.94899, 6.093561]]}}, {"material": "PbZrO₃", "is_an_ordered_model_of_an_alloy": false, "strains_along_the_cell_vectors_in_the_plane_percent": [-1.49, -1.49], "principal_strains_in_the_plane_percent": [-1.49, -1.49], "strain_along_the_growth_percent": 1.35, "mean_bonds_A": {"Zr–O": 2.099}, "mean_B_O_B_angles_degrees": {"in the plane": 155.2, "across the plane": 159.9}, "electronic_permittivity_r2scan": 5.94, "share_of_exact_exchange": 0.168, "orbitals_of_the_edges_r2scan": {"valence": {"O 2p": 0.758, "Pb 6s": 0.233}, "conduction": {"O 2s": 0.146, "O 2p": 0.091, "Zr 4s": 0.011, "Zr 5s": 0.012, "Zr 4d": 0.056, "Pb 6p": 0.683}}, "gap_eV": {"r²SCAN": 3.152, "HSE06": 3.721, "dielectric-dependent hybrid": 3.843, "that hybrid with spin–orbit coupling": 3.475}, "structure_before_relaxing_A": {"symbols": ["O", "O", "O", "O", "O", "O", "O", "O", "O", "O", "O", "O", "Zr", "Zr", "Zr", "Zr", "Pb", "Pb", "Pb", "Pb"], "cell": [[5.759, 0.0, 0.0], [0.0, 5.759, 0.0], [0.0, 0.0, 8.341708]], "positions": [[1.295775, 1.583725, -0.208555], [4.175275, 1.295775, 0.208555], [1.583725, 4.463225, -0.208555], [4.463225, 4.175275, 0.208555], [0.287933, 0.0, 2.085427], [2.591567, 2.8795, 2.085427], [1.295775, 1.583725, 4.379409], [4.175275, 1.295775, 3.962299], [1.583725, 4.463225, 4.379409], [4.463225, 4.175275, 3.962299], [-0.287933, 0.0, 6.256281], [3.167433, 2.8795, 6.256281], [0.0, 0.0, 0.0], [2.8795, 2.8795, 0.0], [0.0, 0.0, 4.170854], [2.8795, 2.8795, 4.170854], [2.8795, 0.0, 2.085427], [0.0, 2.8795, 2.085427], [2.8795, 0.0, 6.256281], [0.0, 2.8795, 6.256281]]}, "structure_after_relaxing_A": {"symbols": ["O", "O", "O", "O", "O", "O", "O", "O", "O", "O", "O", "O", "Zr", "Zr", "Zr", "Zr", "Pb", "Pb", "Pb", "Pb"], "cell": [[5.759, 0.0, 0.0], [0.0, 5.759, 0.0], [0.0, 0.0, 8.378764]], "positions": [[1.181313, 1.696315, 8.117181], [4.060813, 1.183185, 0.261583], [1.698187, 4.575815, 8.117181], [4.577687, 4.062685, 0.261583], [0.366795, 0.053518, 2.094691], [2.512705, 2.933018, 2.094691], [1.181313, 1.696315, 4.450965], [4.060813, 1.183185, 3.927799], [1.698187, 4.575815, 4.450965], [4.577687, 4.062685, 3.927799], [5.392205, -0.053518, 6.284073], [3.246295, 2.825982, 6.284073], [0.0, -0.0, -0.0], [2.8795, 2.8795, -0.0], [0.0, -0.0, 4.189382], [2.8795, 2.8795, 4.189382], [2.877151, -0.098414, 2.094691], [0.002349, 2.781086, 2.094691], [2.881849, 0.098414, 6.284073], [-0.002349, 2.977914, 6.284073]]}}], "superlattice": {"thicknesses_A": {"PbSnO₃": 22.3, "PbZrO₃": 27.2}, "atoms_held": [1, 3, 6, 8, 11, 14, 17, 20, 23, 26, 29, 31, 34, 36, 39, 42, 45, 48, 51, 53, 56, 59, 63, 66, 70, 73, 76, 79, 82, 85, 89, 92, 95, 98, 102, 105, 108, 111, 115, 118], "structure_before_relaxing_A": {"symbols": ["O", "O", "O", "O", "O", "O", "O", "O", "O", "O", "O", "O", "O", "O", "O", "O", "O", "O", "O", "O", "O", "O", "O", "O", "O", "O", "O", "O", "O", "O", "O", "O", "O", "Sn", "Sn", "Sn", "Sn", "Sn", "Sn", "Sn", "Sn", "Sn", "Sn", "Sn", "Pb", "Pb", "Pb", "Pb", "Pb", "Pb", "Pb", "Pb", "Pb", "Pb", "Pb", "O", "O", "O", "O", "O", "O", "O", "O", "O", "O", "O", "O", "O", "O", "O", "O", "O", "O", "O", "O", "O", "O", "O", "O", "O", "O", "O", "O", "O", "O", "O", "O", "O", "O", "O", "O", "O", "O", "O", "Zr", "Zr", "Zr", "Zr", "Zr", "Zr", "Zr", "Zr", "Zr", "Zr", "Zr", "Zr", "Zr", "Pb", "Pb", "Pb", "Pb", "Pb", "Pb", "Pb", "Pb", "Pb", "Pb", "Pb", "Pb", "Pb"], "cell": [[5.759, 0.0, 0.0], [0.0, 5.759, 0.0], [0.0, 0.0, 49.57404]], "positions": [[1.300225, 1.57681, 49.280711], [1.300225, 1.57681, 7.831419], [1.300225, 1.57681, 15.956167], [4.179725, 1.30269, 8.418077], [4.179725, 1.30269, 16.542825], [1.579275, 4.45631, 49.280711], [1.579275, 4.45631, 7.831419], [1.579275, 4.45631, 15.956167], [4.458775, 4.18219, 8.418077], [4.458775, 4.18219, 16.542825], [0.369822, 0.029134, 2.031187], [0.369822, 0.029134, 10.155935], [0.369822, 0.029134, 18.280683], [2.509678, 2.908634, 2.031187], [2.509678, 2.908634, 10.155935], [2.509678, 2.908634, 18.280683], [1.300225, 1.57681, 4.355703], [1.300225, 1.57681, 12.480451], [1.300225, 1.57681, 20.605199], [4.179725, 1.30269, 3.769045], [4.179725, 1.30269, 11.893793], [4.179725, 1.30269, 20.018541], [1.579275, 4.45631, 4.355703], [1.579275, 4.45631, 12.480451], [1.579275, 4.45631, 20.605199], [4.458775, 4.18219, 3.769045], [4.458775, 4.18219, 11.893793], [4.458775, 4.18219, 20.018541], [5.389178, 5.729866, 6.093561], [5.389178, 5.729866, 14.218309], [3.249322, 2.850366, 6.093561], [3.249322, 2.850366, 14.218309], [3.249322, 2.850366, 22.343057], [0.0, 0.0, 0.0], [0.0, 0.0, 8.124748], [0.0, 0.0, 16.249496], [2.8795, 2.8795, 8.124748], [2.8795, 2.8795, 16.249496], [0.0, 0.0, 4.062374], [0.0, 0.0, 12.187122], [0.0, 0.0, 20.31187], [2.8795, 2.8795, 4.062374], [2.8795, 2.8795, 12.187122], [2.8795, 2.8795, 20.31187], [2.92934, 5.68951, 2.031187], [2.92934, 5.68951, 10.155935], [2.92934, 5.68951, 18.280683], [5.70916, 2.81001, 2.031187], [5.70916, 2.81001, 10.155935], [5.70916, 2.81001, 18.280683], [2.82966, 0.06949, 6.093561], [2.82966, 0.06949, 14.218309], [0.04984, 2.94899, 6.093561], [0.04984, 2.94899, 14.218309], [0.04984, 2.94899, 22.343057], [1.181313, 1.696315, 24.176165], [1.181313, 1.696315, 32.554929], [1.181313, 1.696315, 40.933693], [4.060813, 1.183185, 24.699331], [4.060813, 1.183185, 33.078095], [4.060813, 1.183185, 41.456859], [4.060813, 1.183185, 0.261583], [1.698187, 4.575815, 24.176165], [1.698187, 4.575815, 32.554929], [1.698187, 4.575815, 40.933693], [4.577687, 4.062685, 24.699331], [4.577687, 4.062685, 33.078095], [4.577687, 4.062685, 41.456859], [4.577687, 4.062685, 0.261583], [0.366795, 0.053518, 26.532439], [0.366795, 0.053518, 34.911203], [0.366795, 0.053518, 43.289967], [2.512705, 2.933018, 26.532439], [2.512705, 2.933018, 34.911203], [2.512705, 2.933018, 43.289967], [1.181313, 1.696315, 28.888713], [1.181313, 1.696315, 37.267477], [1.181313, 1.696315, 45.646241], [4.060813, 1.183185, 28.365547], [4.060813, 1.183185, 36.744311], [4.060813, 1.183185, 45.123075], [1.698187, 4.575815, 28.888713], [1.698187, 4.575815, 37.267477], [1.698187, 4.575815, 45.646241], [4.577687, 4.062685, 28.365547], [4.577687, 4.062685, 36.744311], [4.577687, 4.062685, 45.123075], [5.392205, 5.705482, 22.343057], [5.392205, 5.705482, 30.721821], [5.392205, 5.705482, 39.100585], [5.392205, 5.705482, 47.479349], [3.246295, 2.825982, 30.721821], [3.246295, 2.825982, 39.100585], [3.246295, 2.825982, 47.479349], [0.0, 0.0, 24.437748], [0.0, 0.0, 32.816512], [0.0, 0.0, 41.195276], [2.8795, 2.8795, 24.437748], [2.8795, 2.8795, 32.816512], [2.8795, 2.8795, 41.195276], [2.8795, 2.8795, 0.0], [0.0, 0.0, 28.62713], [0.0, 0.0, 37.005894], [0.0, 0.0, 45.384658], [2.8795, 2.8795, 28.62713], [2.8795, 2.8795, 37.005894], [2.8795, 2.8795, 45.384658], [2.877151, 5.660586, 26.532439], [2.877151, 5.660586, 34.911203], [2.877151, 5.660586, 43.289967], [0.002349, 2.781086, 26.532439], [0.002349, 2.781086, 34.911203], [0.002349, 2.781086, 43.289967], [2.881849, 0.098414, 22.343057], [2.881849, 0.098414, 30.721821], [2.881849, 0.098414, 39.100585], [2.881849, 0.098414, 47.479349], [5.756651, 2.977914, 30.721821], [5.756651, 2.977914, 39.100585], [5.756651, 2.977914, 47.479349]]}, "structure_after_relaxing_A": {"symbols": ["O", "O", "O", "O", "O", "O", "O", "O", "O", "O", "O", "O", "O", "O", "O", "O", "O", "O", "O", "O", "O", "O", "O", "O", "O", "O", "O", "O", "O", "O", "O", "O", "O", "Sn", "Sn", "Sn", "Sn", "Sn", "Sn", "Sn", "Sn", "Sn", "Sn", "Sn", "Pb", "Pb", "Pb", "Pb", "Pb", "Pb", "Pb", "Pb", "Pb", "Pb", "Pb", "O", "O", "O", "O", "O", "O", "O", "O", "O", "O", "O", "O", "O", "O", "O", "O", "O", "O", "O", "O", "O", "O", "O", "O", "O", "O", "O", "O", "O", "O", "O", "O", "O", "O", "O", "O", "O", "O", "O", "Zr", "Zr", "Zr", "Zr", "Zr", "Zr", "Zr", "Zr", "Zr", "Zr", "Zr", "Zr", "Zr", "Pb", "Pb", "Pb", "Pb", "Pb", "Pb", "Pb", "Pb", "Pb", "Pb", "Pb", "Pb", "Pb"], "cell": [[5.759, 0.0, 0.0], [0.0, 5.759, 0.0], [0.0, 0.0, 49.57404]], "positions": [[1.260974, 1.589396, 49.278895], [1.300225, 1.57681, 7.831419], [1.297114, 1.578452, 15.959722], [4.179725, 1.30269, 8.418077], [4.174672, 1.296619, 16.541204], [1.594705, 4.492056, 49.274758], [1.579275, 4.45631, 7.831419], [1.582182, 4.457791, 15.959308], [4.458775, 4.18219, 8.418077], [4.463563, 4.176381, 16.541031], [0.37043, 0.005941, 2.025479], [0.369822, 0.029134, 10.155935], [0.368324, 0.029861, 18.282754], [2.558644, 2.887009, 2.045337], [2.509678, 2.908634, 10.155935], [2.510138, 2.906286, 18.282426], [1.28213, 1.595946, 4.344395], [1.300225, 1.57681, 12.480451], [1.276686, 1.598962, 20.607142], [4.159191, 1.278069, 3.775818], [4.179725, 1.30269, 11.893793], [4.158875, 1.282886, 20.030192], [1.603852, 4.480884, 4.344599], [1.579275, 4.45631, 12.480451], [1.598562, 4.475646, 20.608738], [4.492652, 4.153601, 3.776681], [4.458775, 4.18219, 11.893793], [4.475429, 4.165109, 20.028541], [5.392185, 5.723715, 6.092144], [5.389178, 5.729866, 14.218309], [3.24895, 2.850308, 6.095046], [3.249322, 2.850366, 14.218309], [3.211342, 2.848723, 22.346363], [0.002375, 0.001073, -0.036926], [0.0, 0.0, 8.124748], [-0.001069, -0.001257, 16.250095], [2.8795, 2.8795, 8.124748], [2.880707, 2.878554, 16.25008], [0.003682, 0.003266, 4.057568], [0.0, 0.0, 12.187122], [-0.000631, -0.000323, 20.314699], [2.881288, 2.882881, 4.068913], [2.8795, 2.8795, 12.187122], [2.880827, 2.880382, 20.314097], [2.913435, 5.727464, 2.031306], [2.92934, 5.68951, 10.155935], [2.925964, 5.687777, 18.280985], [5.716375, 2.844067, 2.027258], [5.70916, 2.81001, 10.155935], [5.714362, 2.804926, 18.281807], [2.835339, 0.071409, 6.095872], [2.82966, 0.06949, 14.218309], [0.047438, 2.95499, 6.093311], [0.04984, 2.94899, 14.218309], [0.041799, 2.953943, 22.341657], [1.17698, 1.705683, 24.197619], [1.181313, 1.696315, 32.554929], [1.181402, 1.695232, 40.937279], [4.054352, 1.182058, 24.691136], [4.060813, 1.183185, 33.078095], [4.058385, 1.178723, 41.451631], [4.164391, 1.254187, 0.22516], [1.698329, 4.582942, 24.192436], [1.698187, 4.575815, 32.554929], [1.698822, 4.575318, 40.938115], [4.579185, 4.064638, 24.695063], [4.577687, 4.062685, 33.078095], [4.582108, 4.057993, 41.451513], [4.51325, 4.149751, 0.212957], [0.35812, 0.049282, 26.529345], [0.366795, 0.053518, 34.911203], [0.357233, 0.05401, 43.294412], [2.519935, 2.939133, 26.529699], [2.512705, 2.933018, 34.911203], [2.522529, 2.926099, 43.286864], [1.180317, 1.69942, 28.880425], [1.181313, 1.696315, 37.267477], [1.17434, 1.705192, 45.633318], [4.057793, 1.182755, 28.3703], [4.060813, 1.183185, 36.744311], [4.045807, 1.162799, 45.139472], [1.698826, 4.57909, 28.883858], [1.698187, 4.575815, 37.267477], [1.711768, 4.585311, 45.630574], [4.580076, 4.062453, 28.368874], [4.577687, 4.062685, 36.744311], [4.59803, 4.044841, 45.139555], [5.420395, 5.73289, 22.345966], [5.394988, 5.705466, 30.721173], [5.392205, 5.705482, 39.100585], [5.402947, 5.70562, 47.479805], [3.24296, 2.833554, 30.721276], [3.246295, 2.825982, 39.100585], [3.235588, 2.816687, 47.46289], [-0.003905, 0.003486, 24.438115], [0.0, 0.0, 32.816512], [-0.001675, -0.001009, 41.195777], [2.88651, 2.882675, 24.437048], [2.8795, 2.8795, 32.816512], [2.882307, 2.879348, 41.193287], [2.870905, 2.885654, -0.029688], [-0.001798, 0.00345, 28.625896], [0.0, 0.0, 37.005894], [0.001284, -0.001723, 45.391293], [2.8823, 2.881596, 28.626687], [2.8795, 2.8795, 37.005894], [2.883003, 2.879542, 45.380022], [2.870544, 5.662639, 26.529867], [2.877151, 5.660586, 34.911203], [2.870642, 5.665029, 43.291372], [0.010585, 2.789825, 26.529483], [0.002349, 2.781086, 34.911203], [0.012017, 2.779031, 43.289874], [2.851595, 0.078701, 22.341892], [2.880877, 0.095692, 30.720435], [2.881849, 0.098414, 39.100585], [2.876506, 0.108366, 47.477201], [5.756679, 2.980001, 30.720047], [5.756651, 2.977914, 39.100585], [5.757584, 2.977213, 47.483669]]}}, "run_times": ["r²SCAN relaxation of a strained layer in the DFT code, 4 runs (20 atoms): 31 to 63 s each on 16 vCPUs (AMD EPYC).", "r²SCAN bands and permittivity of a strained layer in the DFT code, 2 runs (20 atoms): 62 to 135 s each on 16 vCPUs (AMD EPYC).", "r²SCAN, HSE06, dielectric-dependent hybrid and spin–orbit levels of a strained layer in the DFT code, 2 runs (20 atoms): 162 to 194 s each on 16 vCPUs (AMD EPYC).", "r²SCAN relaxation of the superlattice (120 atoms): 240 s on 16 vCPUs (AMD EPYC)."]}